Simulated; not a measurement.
{"formula": "Rb3Sb", "space_group": "P6_3/mmc", "property": "band gap", "method": {"name": "HSE06, without phonons or spin–orbit coupling, but for the values that name the coupling", "program": "dft"}, "notes": ["The change that spin–orbit coupling makes to the gap is from HSE06 made self-consistent with it.", "In our tests on 16 gaps under 4 eV, HSE06 with the coupling was 0.2 eV narrower than measured on average, and it can be 1 eV narrower in an ionic crystal."], "values": {"band_gap_eV": 0.65, "gap_type": "indirect", "valence_top_at": "M", "conduction_bottom_at": "Γ", "least_direct_gap_eV": 0.77, "least_direct_gap_at": "Γ", "band_gap_with_spin_orbit_eV": 0.59, "least_direct_gap_with_spin_orbit_eV": 0.65}, "measured": ["Measured on Rb3Sb (β, Fm-3m): band gap 1.0 eV.", "Measured on Rb3Sb (cubic, Li3Bi type, Fm-3m): band gap 1.0 eV (p-type)."], "structure": {"cell": {"a": 6.306, "c": 11.124}, "sites": [["Rb", "2b", 0, 0, 0.25], ["Rb", "4f", "1/3", "2/3", 0.5837], ["Sb", "2c", "1/3", "2/3", 0.25]], "relaxed_in": "r²SCAN+rVV10", "starting_structure": "a calculated one from the Materials Project"}, "ground_state": {"method": "r²SCAN+rVV10", "program": "dft", "energy_above_hull_meV_per_atom": 0, "band_gap_eV": 0.42, "band_gap_with_spin_orbit_eV": 0.39, "magnetic_order": "none"}, "notes_on_the_results": {"on_the_method": {"known_error": "In our tests on 27 semiconductors to which it gave under 1 eV, HSE06 missed the measured gap by 0.2 eV on average."}}, "run_times": {"this_property": ["HSE06 single point with band energies, 2 runs (8 atoms): 12 s (18 k-points, bands at 1 k-point) and 39 s (75 k-points, bands at 6 k-points) on 16 vCPUs (AMD EPYC).", "HSE06+SOC single point with band energies (8 atoms, 18 k-points, bands at 1 k-point): 81 s on 16 vCPUs (AMD EPYC).", "Together these used 35 vCPU-minutes."]}}